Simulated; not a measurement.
{"formula": "Na2Te2O5", "space_group": "C2/c", "property": "electronic permittivity and Born charges", "method": {"name": "HSE06 perturbation theory, with the ions held, on the structure from r²SCAN", "program": "dft", "known_error": "In our tests of HSE06 on 19 crystals without moments, the electronic permittivity was typically 2% from the measured one, and at worst 35% too low."}, "notes": ["The indices and the reflectance, at normal incidence, hold well below the gap and above the vibrations, and the polarisability is by Clausius and Mossotti's relation. A single permittivity is a mean over directions, and the single index and the reflectance follow from the mean electronic permittivity. The principal indices are listed lowest first, and the birefringence is their spread.", "Tensors have x along a and y in the plane of a and b, and a Born tensor is that of the atom at its site's listed position, with a row for each direction of the field. An element's sites are numbered in the structure's order.", "The structure's stability wasn't tested in HSE06.", "The values leave out spin–orbit coupling.", "The remaining notes are on the crystal's structure and ground state.", "The gap in r²SCAN is typically 20 to 30% too narrow, by our tests."], "caution": "Some of these results are doubtful; see the notes after them.", "values": {"electronic_permittivity": 3.44, "refractive_index": 1.86, "principal_refractive_indices": [1.76, 1.785, 2.012], "birefringence": 0.253, "reflectance_below_the_gap": 0.09, "electronic_polarisability_Å3_per_formula_unit": 14.7, "electronic_permittivity_tensor": [[3.87, 0, 0.35], [0, 3.1, 0], [0.35, 0, 3.37]], "born_charges_e": [{"site": "Na1", "mean": 1.14, "tensor": [[1.08, 0.03, 0.02], [0.05, 1.21, -0.09], [0.07, 0, 1.13]]}, {"site": "Na2", "mean": 1.14, "tensor": [[1.08, 0.05, -0.1], [0.06, 1.17, -0.12], [-0.13, -0.13, 1.16]]}, {"site": "Te1", "mean": 3.53, "tensor": [[5.24, -0.14, -0.05], [-0.12, 2.62, 0.22], [0.8, 0.48, 2.72]]}, {"site": "Te2", "mean": 3.45, "tensor": [[4.11, -0.91, 1.95], [-0.57, 2.26, -0.55], [1.08, -0.92, 3.99]]}, {"site": "O1", "mean": -1.98, "tensor": [[-2.89, 0.03, 0.75], [-0.12, -0.96, 0.37], [-0.01, -0.02, -2.08]]}, {"site": "O2", "mean": -1.62, "tensor": [[-1.19, 0, 0.01], [-0.03, -2.53, -0.01], [-0.14, -0.61, -1.15]]}, {"site": "O3", "mean": -2.34, "tensor": [[-3.19, 0.26, -1.95], [0.09, -0.98, 0.54], [-1.16, 0.32, -2.84]]}, {"site": "O4", "mean": -1.48, "tensor": [[-1.62, -0.58, -0.17], [-0.2, -1.65, -0.01], [0.06, 0.24, -1.18]]}, {"site": "O5", "mean": -1.84, "tensor": [[-2.63, 1.27, -0.47], [0.47, -1.13, 0.16], [-0.57, 0.49, -1.75]]}]}, "structure": {"cell": {"a": 23.513, "b": 4.894, "c": 9.741, "beta": 102.63}, "sites": [["Na", "8f", 0.0511, 0.0174, 0.4111], ["Na", "8f", 0.1709, 0.0068, 0.706], ["Te", "8f", 0.06, 0.4954, 0.1779], ["Te", "8f", 0.1896, 0.4114, 0.4537], ["O", "8f", 0.046, 0.47, 0.861], ["O", "8f", 0.0523, 0.1194, 0.1549], ["O", "8f", 0.1459, 0.4958, 0.248], ["O", "8f", 0.1475, 0.0989, 0.4621], ["O", "8f", 0.2469, 0.252, 0.3654]], "relaxed_in": "r²SCAN", "starting_structure": "a measured one from the Crystallography Open Database"}, "ground_state": {"method": "r²SCAN", "program": "dft", "energy_above_hull_meV_per_atom": 0, "magnetic_order": "none"}, "notes_on_the_results": {"notes": ["Those differ slightly, which adds to the error of any difference between the runs, and can by itself fail a check.", "The field's k-mesh was a little too coarse. So HSE06's response is corrected by two thirds of the change that r²SCAN shows from that mesh to a converged one, since HSE06's electronic permittivity changed by about that share in our tests. Uncorrected, the mean electronic permittivity is 3.40."]}, "run_times": {"this_property": ["HSE06 single point (36 atoms, 6 k-points): 41 s on 16 vCPUs (Intel Xeon).", "HSE06 DFPT permittivity and Born charges with their ground state (36 atoms, 6 k-points): 18 min on 16 vCPUs (Intel Xeon).", "r²SCAN DFPT permittivity and Born charges with their ground state (36 atoms, 6 k-points): 3.5 min on 16 vCPUs (Intel Xeon).", "r²SCAN DFPT permittivity and Born charges with their ground state (36 atoms, 25 k-points, further k-points of its own for the field's response): 6 s on one H100 GPU.", "Together these used 5.9 vCPU-hours and 6 s of an H100."]}}